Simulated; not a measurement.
{"material": "amorphous Si₅₇N₄₃ at 2.510 g/cm³", "nominal_atomic_percent": {"N": 43.0, "Si": 57.0}, "how_its_cells_were_made": "Learned potentials (NEPs) cooled 6 melts of about 100 atoms (starting temperature 3600 to 4000 K) at 6.3 to 6.9 K/ps, at the stated density. Of several coolings of each, the amorphous one of lowest energy was annealed by the learned potential PET-MAD. The amorphous ones were 6 from NEP89. VASP, in r²SCAN+rVV10 without spin, then relaxed each glass's atoms at 0 K. Springs hindered gas molecules from forming while it was hot. The density is an input. So fast a quench leaves far more dangling bonds than a real film has, and the composition may really crystallise or unmix.", "cell": "Number 1 of 6. One cell's values scatter about the glass's.", "atoms_in_the_cell": {"N": 42, "Si": 56}, "structure": {"method": "A learned potential's quench, last relaxed in r²SCAN+rVV10 by our DFT code.", "cubic_cell_side_angstrom": 11.265, "positions_angstrom": {"N": [[1.55, 0.59, 8.04], [3.5, 10.89, 6.17], [6.83, 10.45, 5.83], [11.21, 7.61, 0.3], [2.6, 8.46, 4.75], [2.16, 0.76, 0.52], [6.86, 9.77, 1.79], [11.2, 0.14, 3.41], [1.87, 9.16, 7.73], [3.77, 1.98, 4.35], [8.2, 8.76, 4.13], [5.87, 9.25, 10.42], [6.65, 1.76, 4.7], [6.84, 7.71, 6.44], [8.12, 5.53, 7.73], [4.03, 11.17, 9.18], [8.45, 0.17, 3.49], [4.09, 10.54, 0.58], [2.81, 8.41, 10.51], [4.56, 8.52, 8.22], [9.7, 6.79, 2.69], [4.61, 8.18, 1.5], [10.43, 10.47, 7.92], [10.49, 4.73, 4.52], [9.58, 6.97, 5.8], [1.39, 9.62, 1.65], [8.52, 10.5, 10.4], [9.68, 5.86, 9.94], [1.11, 6.54, 5.86], [8.72, 8.13, 8.55], [5.41, 8.6, 4.12], [10.83, 4.86, 7.49], [4.15, 6.81, 6.17], [2.59, 6.53, 8.47], [3.9, 6.29, 3.36], [8.33, 7.93, 0.15], [0.74, 10.15, 10.22], [8.93, 0.79, 6.09], [11.17, 8.57, 4.07], [3.85, 10.66, 3.07], [1.2, 6.2, 3.16], [9.75, 9.48, 1.93]], "Si": [[3.31, 0.57, 7.67], [8.37, 7.03, 9.93], [2.17, 9.69, 6.01], [11.16, 5.95, 10.9], [1.22, 7.48, 4.39], [9.53, 2.37, 8.93], [7.05, 10.82, 7.57], [9.07, 2.5, 1.18], [7.65, 0.44, 4.97], [2.75, 10.77, 1.65], [1.2, 8.86, 0.04], [2.61, 6.1, 6.76], [5.39, 7.23, 7.34], [1.0, 3.99, 8.17], [10.5, 0.41, 6.63], [5.71, 3.48, 9.17], [8.38, 7.14, 7.06], [6.88, 3.56, 1.41], [9.59, 7.76, 4.2], [4.09, 7.55, 4.59], [3.35, 0.31, 4.5], [11.26, 9.78, 2.77], [9.36, 3.39, 4.52], [1.92, 5.49, 9.76], [9.44, 0.71, 10.91], [10.86, 5.45, 2.9], [8.78, 2.47, 6.62], [2.56, 3.86, 6.5], [3.74, 0.66, 10.83], [9.72, 7.86, 1.25], [0.83, 10.29, 8.51], [0.96, 0.33, 4.84], [11.11, 3.98, 1.09], [7.35, 9.43, 0.09], [8.89, 9.89, 8.68], [10.84, 5.71, 5.97], [2.22, 2.96, 4.34], [0.69, 1.84, 8.97], [3.21, 4.7, 0.58], [9.8, 1.27, 3.16], [2.56, 5.1, 3.04], [4.88, 2.88, 0.08], [9.48, 4.8, 8.58], [2.93, 8.2, 8.75], [5.2, 9.46, 2.58], [7.0, 3.3, 3.77], [5.21, 2.65, 5.11], [4.33, 8.97, 11.26], [4.44, 6.49, 1.74], [6.64, 5.72, 8.79], [5.32, 9.94, 8.88], [0.64, 0.54, 10.93], [8.28, 9.9, 2.79], [4.36, 2.71, 7.35], [6.8, 8.85, 5.15], [7.21, 1.91, 8.22]]}}, "density": {"method": "It's an input.", "g_per_cm3": 2.51}, "pressure": {"method": "The static pressure at that density, in r²SCAN+rVV10 by our DFT code.", "known_error": "It was within 1.5 GPa of VASP's in 19 films. It depends on the quench, and isn't a prediction of a deposited film's stress.", "gpa": -7.2}, "thermal_conductivity": {"method": "Calculated by the harmonic theory of Allen and Feldman, in r²SCAN+rVV10 without spin, by our plane-wave PAW DFT code. That relaxed the cell's atoms again at its volume, to 0.003 eV/Å, and found its force constants by perturbation theory, at 500 eV and the k-point (¼, ¼, ¼). They were interpolated to 4×4×4 wavevectors. The long-ranged forces of the Born charges are left out in this cell, where the filled and empty levels at that k-point, which may be a defect's, lie within 0.5 eV, and the levels there are smeared by 0.05 eV. A mode's diffusivity sums its couplings to the others by the heat flux, and we gave that sum's delta function a Gaussian's standard deviation of 1.5 meV, which is four spacings of the lower half of the modes. The modes have Bose–Einstein statistics, and the structure is frozen at every temperature. Anharmonicity, the long free paths of sound waves, any electrons' heat and a film's interfaces are left out.", "known_error": "It failed its check, and can read far too low. For 17 films of silicon nitride, silicon and carbon at room temperature, it gave a median 0.7 of the measured value, and 0.4 to 1.0 for eight in ten. It told them apart no better than one constant does. Hydrogenated silicon came out at a third of the measured value, and a bulk diamond-like carbon at under a tenth. Three carbon films read 0.8 to 1.5 at room temperature, and 0.4 to 0.9 at 100 K.", "cautions": ["Some of these results are doubtful; see the notes after them."], "at_300_k_w_per_m_k": 0.933, "along_x_y_and_z_at_300_k_w_per_m_k": [1.02, 0.733, 1.04], "by_temperature_w_per_m_k": {"100 K": 0.423, "150 K": 0.631, "200 K": 0.772, "250 K": 0.867, "300 K": 0.933, "400 K": 1.01, "500 K": 1.06, "600 K": 1.09}, "notes_on_the_results": {"cautions": ["In this cell, halving or doubling the Gaussian changes the value at 100 K by 14%."]}}, "run_times": ["r²SCAN+rVV10 relaxation, perturbation theory and Allen–Feldman sums in our DFT code (98 atoms): 532 s on 16 vCPUs (AMD EPYC)."]}